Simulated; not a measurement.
{"formula": "HfGa2Ge", "space_group": "I4/mmm", "property": "Bader charges", "method": {"name": "r²SCAN, with Bader's analysis of the density", "program": "our DFT code", "known_error": "In our tests on over 100 crystals, our DFT code's and VASP's mean charges of an element differed by 0.01 e in the median, and by about 0.3 e at most, in perchlorates, where our DFT code's match a calculation with all the electrons."}, "notes": ["A Bader charge is not an oxidation state: in a salt it's usually smaller, and in an alloy it also counts how the atoms share the space.", "Our own script averages the atoms' charges, and gives any maximum of the density on a bond between two like atoms of a non-metal or metalloid to those atoms.", "Electrons between the atoms, as in an electride, count as an atom's unless the density has a maximum there.", "The values leave out spin–orbit coupling."], "structure": {"cell": {"a": 3.839, "c": 9.264}, "sites": [["Hf", "2a", 0, 0, 0], ["Ga", "4d", 0, 0.5, 0.25], ["Ge", "2b", 0, 0, 0.5]], "relaxed_in": "r²SCAN", "starting_structure": "a calculated one from the Alexandria database"}, "values": {"mean_charges_e": {"Hf": 1.37, "Ga": -0.26, "Ge": -0.85}, "mean_basin_volumes_Å3": {"Hf": 14.6, "Ga": 17.0, "Ge": 19.6}}, "ground_state": {"method": "r²SCAN", "program": "our DFT code", "energy_above_hull_meV_per_atom": 98, "magnetic_order": "none"}, "run_times": {"this_property": ["Our DFT code, r²SCAN single point with Bader charges (4 atoms, 3,200 k-points): 17 s on 4 vCPUs (AMD EPYC)."]}}